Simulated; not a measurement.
{"formula": "ScCu4Sn", "space_group": "F-43m", "property": "surface energy and work function", "of": {"face": "(1 1 0)", "termination": "half a plane of Cu, with ScCu2Sn at 1.24 Å beneath it as cut"}, "method": {"name": "r²SCAN on a slab", "program": "dft", "known_error": "In our r²SCAN tests, work functions were 0.2 eV too low on average and up to 0.7 (37 faces of 16 crystals), and five elements' mean surface energies within 21% of measurement; compounds' are untested."}, "notes": ["The surface stress is rough: in our test on one face of a metal, it went from 0.8 to 1.9 N/m with the mesh and the thickness.", "The cut leaves half of one plane on each side, and a face that ends in a whole plane can have very different values.", "The cut breaks 22.8 Cu–Sn (2.92 Å), 17.1 Cu–Cu (2.50 Å), 17.1 Sc–Cu (2.92 Å) and 5.7 Sc–Sn (3.05 Å) bonds per nm², for the two new faces together.", "The slab is bare and stoichiometric. A learned potential (PET-OMat) chose its cut and starting positions, from which r²SCAN relaxed it. A reconstruction may have been missed, and no other thickness was tried.", "The values leave out spin–orbit coupling."], "structure": {"cell": {"a": 7.041}, "sites": [["Sc", "4a", 0, 0, 0], ["Cu", "16e", 0.6255, 0.6255, 0.6255], ["Sn", "4c", 0.25, 0.25, 0.25]], "relaxed_in": "r²SCAN", "starting_structure": "a calculated one from the Materials Project", "slab": {"atoms": 30, "thickness_A": 12.4, "surface_cell": {"a": 4.98, "b": 7.04, "gamma": 90.0}}}, "values": {"surface_energy_J_per_m2": 1.14, "work_function_eV": 4.24, "tensile_surface_stress_averaged_over_directions_N_per_m": 2.0, "outer_atoms_move_out_from_slab_middle_A": {"Cu": -0.26}}, "ground_state": {"method": "r²SCAN", "program": "dft", "energy_above_hull_meV_per_atom": 98, "magnetic_order": "none"}, "notes_on_the_results": {"notes": ["Another cut of this face gives 1.21 J/m², as the mean of its two sides."]}, "run_times": {"this_property": ["The learned potential PET-OMat, first guess at the structure, which DFT may not use (6 atoms): 7 s on 4 vCPUs (AMD EPYC).", "The learned potential PET-OMat, screening and relaxations of candidate slabs, 3 runs (at most 112 atoms): from 35 s (1 face) to 2.6 min (7 faces) on 16 vCPUs, summing to 3.9 min.", "r²SCAN relaxation in a fixed cell (24 atoms, 64 k-points, cell with vacuum, 5 steps): 89 s on 4 vCPUs (Intel Xeon Platinum 8488C).", "r²SCAN relaxation in a fixed cell, 4 runs (cell with vacuum): from 51 s (24 atoms, 64 k-points, 4 steps) to 99 s (30 atoms, 48 k-points, 5 steps) on 16 vCPUs (Intel Xeon), summing to 5.5 min.", "r²SCAN single point, 5 runs: from 86 s (6 atoms, 1,936 k-points) to 4.2 min (12 atoms, 1,216 k-points) on 4 vCPUs (Intel Xeon), summing to 11 min.", "r²SCAN single point, 4 runs (cell with vacuum): from 31 s (24 atoms, 121 k-points) to 1.9 min (30 atoms, 88 k-points) on 16 vCPUs (Intel Xeon), summing to 5.3 min.", "Together these used 4.8 vCPU-hours.", "These runs were for 5 cuts of its faces together."]}}